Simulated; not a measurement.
{"formula": "Cs2NaV3F12", "space_group": "R-3", "property": "effective masses", "method": {"name": "r²SCAN+U without spin–orbit coupling or phonons, as the bare bands' conductivity masses, averaged over each edge's carriers at 300 K", "program": "The DFT code and BoltzTraP2 26.3.1"}, "notes": ["A carrier's mass is the harmonic mean over directions.", "The distance to the next band is the least at one k-point, among the states within 0.1 eV of the edge.", "A density-of-states mass is that of one band with both spins which would hold as many carriers.", "The moments are held in their order, which a real crystal may have lost at 300 K. Another order, even of nearly the same energy, can halve or double a heavy mass.", "Values are capped at 50 mₑ. A heavier mass is only rough, and the interpolation's noise can make it far too light.", "These masses can depend strongly on the U, and with the same U two codes differed by a quarter in one of our tests. Real carriers in such a crystal may hop as small polarons, which are left out.", "Coordinates of k are in the reciprocal axes of the conventional cell.", "The remaining notes are on the crystal's structure and ground state.", "In our tests on five chlorides and bromides, the gap in r²SCAN with a U was up to 1.5 eV too narrow. We have tested no fluoride, whose gap may be several eV too narrow.", "r²SCAN+U can choose the wrong magnetic order, or give one to a crystal that really has none.", "With a U, an order of the d orbitals can distort a crystal far more than it really does."], "caution": "Some of these results are doubtful; see the notes after them.", "values": {"electron_mass_mₑ": "over 50", "electron_masses_by_direction_mₑ": {"in the ab plane": "over 50", "along c": "over 50"}, "electron_density_of_states_mass_mₑ": 20, "effective_density_of_conduction_states_at_300_K_per_cm3": 2.2e+21, "conduction_bottom_at": "zone-boundary point k = (0, 0, 1.5)", "distance_to_the_next_conduction_band_of_its_spin_eV": 0.01, "distance_to_the_conduction_bottom_of_the_other_spin_eV": 1.22, "hole_mass_mₑ": "over 50", "hole_masses_by_direction_mₑ": {"in the ab plane": "over 50", "along c": "over 50"}, "hole_density_of_states_mass_mₑ": 26, "effective_density_of_valence_states_at_300_K_per_cm3": 3.3e+21, "valence_top_at": "Γ", "distance_to_the_next_valence_band_of_its_spin_eV": 0.0, "distance_to_the_valence_top_of_the_other_spin_eV": "over 3"}, "structure": {"cell": {"a": 7.465, "c": 18.321}, "sites": [["Cs", "6c", 0, 0, 0.3781], ["Na", "3a", 0, 0, 0], ["V", "9d", 0.5, 0, 0.5], ["F", "18f", 0.03, 0.5128, 0.6023], ["F", "18f", 0.0746, 0.5421, 0.8422]], "relaxed_in": "r²SCAN+U (U = 1 eV on V)", "starting_structure": "a calculated one from the Alexandria database"}, "ground_state": {"method": "r²SCAN+U", "program": "dft", "energy_above_hull_meV_per_atom": 6, "magnetic_order": "ferromagnetic", "kind_of_order_is_decided_in_this_method": false}, "notes_on_the_results": {"notes": ["Electrons, whose edge lies at the zone-boundary point k = (0, 0, 1.5): 57 mₑ in the ab plane and 290 along c, with a harmonic mean of 78. Their density-of-states mass, that of one band with both spins which would hold as many carriers as all their valleys do, is 19.9 mₑ. At the edge's own wavevector, the next band of its spin lies 0.13 eV higher. Among the states within 0.1 eV of the edge, that vertical distance falls to about 0.01 eV. The other spin's edge lies about 1.22 eV higher.", "Holes, whose edge lies at Γ: 250 mₑ in the ab plane and 290 along c, with a harmonic mean of 260. Their density-of-states mass, that of one band with both spins which would hold as many carriers as all their valleys do, is 25.9 mₑ. At the edge's own wavevector, the next band of its spin lies 0.05 eV lower. Among the states within 0.1 eV of the edge, that vertical distance falls to zero. The other spin's edge lies about 3.40 eV lower.", "HSE06 puts the valence top at zone-boundary point k = (0, 0, 1.5), so the holes' masses may differ from these.", "The gap of these bands, 1.78 eV, is well under HSE06's, 3.31, but HSE06 can overstate the gaps of such compounds, so either may be the nearer.", "A check of the slopes at some points suggests that the interpolation makes the holes about 11% too heavy.", "The remaining notes are on the crystal's structure and ground state.", "The crystal's structure is within 0.1 Å of space group R-3m.", "The crystal's relaxation began in space group R-3m with 18 atoms in the primitive cell, and didn't keep that symmetry.", "The crystal lies 6 meV per atom above another structure of this formula, one from OQMD in space group P-1.", "The magnetic order is undecided, since the lowest states are too close to rank with confidence."], "on_the_method": {"known_error": "We have no test on magnets or on bands as narrow as its electrons' and holes', whose masses depend strongly on the functional and the U, and whose real carriers often hop as small polarons."}}, "run_times": {"this_property": ["r²SCAN+U single point with band energies, 4 runs (18 atoms, 256 k-points, spin-polarised): from 23 s (bands at 40 k-points) to 81 s (bands at 320 k-points) on 16 vCPUs (Intel Xeon), summing to 3.5 min.", "BoltzTraP2, band interpolation and Boltzmann transport (18 atoms, 8 bands, 105 irreducible k-points): 4 s on 4 vCPUs (AMD EPYC).", "Together these used 56 vCPU-minutes."]}}